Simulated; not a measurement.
{"film": "amorphous In–Ga–Zn oxide (In:Ga:Zn = 4:2:3)", "defect": "one added H", "method": "Plane-wave PAW DFT in VASP 6.6.1, with the potentials In_d, Ga_d_GW, Zn, O and H, at 450 eV, in a periodic amorphous cell of about 72 metal atoms, made self-consistent at the one k-point (¼, ¼, ¼). Each run begins with a rough one in PBEsol, which in a charged cell gives a BRMIX warning, as it starts from neutral atoms. Every run is a single point at a structure that r²SCAN relaxed in our DFT code, in a cell that a learned potential had quenched. A defect's structure is a minimum from a search about one site. It needn't be the lowest there, nor its charge the stable one. The cell has one defect for about 100 O, and a uniform background cancels any charge. Its O are matched to the perfect film's by the least movement, which also names any vacant site, and a distance from the defect is from the nearest of that site and its H. The O K edge is the absorption of X-rays by one O's 1s electron, in the dipole approximation, as the mean of three polarisations. The cell is made self-consistent, without spin, with a whole 1s electron or half of one taken from that O and from the cell, in the meta-GGA r²SCAN or LAK. With that density held, the empty levels are found at four special k-points. A line's energy is its level, plus the cost in total energy of the whole hole in the same functional, plus one constant for each method, which puts crystalline ZnO's highest peak at 537.6 eV, the median of seven published spectra, which span 1.1 eV. Lines are Gaussians, 1 eV wide at half height, and there are no vibrations or excitations of a second electron. Everything is for 528 to 548 eV. The edge is where the cross-section first reaches 0.25 Mb, the mean energy is weighted by it, and a peak is a maximum that stands out by 3% of the highest. An initial-state shift is the depth of r²SCAN's 1s level with no hole, less the mean in the perfect cell. For that, the levels of the half of the atoms that lie furthest from the defect are aligned with the perfect cell's. The O is the hydroxyl's, or at a vacancy the one within 4 Å whose level the vacancy changes most, up or down. It's compared with the O at the same site of the perfect film. A film's spectrum would be the mean over all its O. The initial-state shifts aren't corrected for the charged defect's periodic images or background. In, Ga and Zn count as bonded to O within 2.65, 2.35 and 2.5 Å, and to H within 2.45, 2.2 and 2.25, and H to O within 1.3.", "film's_making": "The film is modelled by 6 cubic, periodic and stoichiometric cells of 168 atoms, with no surface and no hydrogen of their own. A learned potential cooled each from a melt, at 10 K/ps from 1,900 to 700 K, at no pressure. 2 more of this film's cells were dropped for beginning to crystallise. r²SCAN relaxed the cells to zero pressure, though a cube keeps a shear stress of about 1 GPa, and aged them: it put a vacancy (neutral, and +2) or a proton at each O, or a hydride beside each metal atom, relaxed, undid that and relaxed again, and kept any form that was over 0.04 eV lower with no O–O or metal–metal bond. A wider search can still find lower ones. A sputtered or ALD film isn't made so, and its structure may differ.", "known_errors": "At three sites in r²SCAN with a whole hole, a 3×3×3 mesh in place of the four k-points changed the cross-section by 1% on average, and moved the edge and peaks by at most 0.1 eV, though a faint peak can come or go. No larger cell was tried, and no second code has repeated a spectrum.", "lab_check": "Six measured peaks of crystalline β-Ga₂O₃, In₂O₃ and Mg(OH)₂ were compared with our nearest ones. On the scale that we had fixed beforehand, from the highest peaks of ZnO and MgO, r²SCAN's with a whole hole were 1.0 eV off on average, or 30% of the peaks' spacing, which misses our bar of 15%. That matched different peaks of MgO, so after seeing the spectra we set the scale here on ZnO alone. On it the miss is 0.5 eV (15%) with a whole hole in either functional, which is no fresh test. Half a hole does as well on the oxides, but gives no separate first peak in the hydroxide. The heights weren't checked, and we found no measured spectrum of a film like these or of a defect.", "series": "O K edges: added H atoms in amorphous In–Ga–Zn oxide (In:Ga:Zn = 4:2:3)", "cell": {"name": "cell 6, site 97", "atoms_with_no_defect": "In32 Ga16 Zn24 O96", "side_Å": 13.03, "film's_density_g/cm³": 6.04}, "charge": "+1", "hydrogen_is": "a hydroxyl", "atoms_within_4_Å_of_the_defect_or_described_below,_by_their_numbers_in_this_cell,_xyz_in_Å": "H 168: 0.00 0.00 0.00; O 97: -0.18 0.92 -0.24; O 156: 1.68 -1.22 1.00; Zn 50: 1.04 2.10 0.75; O 108: -0.34 -2.18 -1.18; In 20: 0.22 1.26 -2.28; Ga 33: 0.57 -2.53 0.39; O 78: -1.87 -0.06 2.24; O 149: 2.34 0.50 -1.75; In 21: 3.32 -0.43 0.01; O 150: -3.26 -0.62 -0.54; Ga 35: -3.21 0.29 0.99; O 166: -0.37 -2.71 2.01; O 120: -0.44 3.15 1.44; Zn 52: -1.76 3.07 -0.14; O 94: 2.82 1.72 1.28; In 6: -2.43 -2.56 -0.82; O 124: -0.43 -0.22 -3.61; O 118: -0.55 3.26 -1.77; In 29: -1.52 1.99 2.83; Ga 41: -1.56 -1.72 2.98; O 155: -2.48 1.46 -2.51; O 133: -2.96 2.14 1.17; O 89: 1.90 3.43 -0.73", "about_this_form": ["A wider search in r²SCAN has since found a lower form at this site and charge.", "The film doesn't go back once this defect is undone, so its changes include a lasting rearrangement."], "O": "atom 97", "is": "a hydroxyl's O", "neighbours_(and_how_many_O_each_metal_has)": "Zn at 1.97 Å (4 O), In at 2.11 Å (5 O); H at 0.967 Å", "from_the_defect_Å": 0.97, "in_the_perfect_film": "Ga at 1.83 Å (4 O), Zn at 1.96 Å (4 O), In at 2.10 Å (5 O)", "moved_from_there_Å": 0.2, "initial-state_shift_in_r²SCAN_eV": 0.57, "of_which_the_change_from_the_perfect_film_eV": 0.44, "absorption_in_the_perfect_film": {"cross-section_in_Mb_at_every_0.5_eV_from_528_eV": {"r²SCAN, whole hole": "0.00 0.00 0.00 0.00 0.00 0.01 0.03 0.10 0.25 0.45 0.62 0.80 1.00 1.11 1.19 1.09 0.89 0.69 0.55 0.55 0.68 0.74 0.61 0.46 0.40 0.44 0.46 0.46 0.44 0.42 0.41 0.38 0.34 0.33 0.37 0.40 0.39 0.36 0.34 0.33 0.33", "r²SCAN, half a hole": "0.00 0.00 0.00 0.00 0.01 0.03 0.07 0.15 0.27 0.37 0.50 0.65 0.81 1.04 1.29 1.32 1.12 0.87 0.74 0.80 0.94 0.92 0.72 0.57 0.55 0.59 0.59 0.57 0.54 0.52 0.49 0.44 0.41 0.43 0.45 0.45 0.43 0.40 0.38 0.37 0.38", "LAK, whole hole": "0.00 0.00 0.00 0.00 0.00 0.01 0.04 0.11 0.26 0.46 0.64 0.85 1.02 1.09 1.14 1.05 0.86 0.66 0.53 0.53 0.65 0.69 0.58 0.43 0.38 0.42 0.45 0.45 0.42 0.40 0.40 0.37 0.33 0.33 0.37 0.39 0.37 0.35 0.33 0.33 0.33"}, "peaks_in_eV_(and_Mb)": {"r²SCAN, whole hole": "535.0 (1.19), 538.4 (0.74), 541.1 (0.46), 545.5 (0.40)", "r²SCAN, half a hole": "535.3 (1.34), 538.2 (0.96), 540.8 (0.60), 545.1 (0.45)", "LAK, whole hole": "535.0 (1.14), 538.4 (0.70), 541.2 (0.45), 545.4 (0.39)"}, "edge_eV": {"r²SCAN, whole hole": 532.01, "r²SCAN, half a hole": 531.93, "LAK, whole hole": 531.98}, "mean_energy_eV": {"r²SCAN, whole hole": 538.48, "r²SCAN, half a hole": 538.75, "LAK, whole hole": 538.43}}, "absorption_with_the_defect": {"cross-section_in_Mb_at_every_0.5_eV_from_528_eV": {"r²SCAN, whole hole": "0.00 0.00 0.00 0.00 0.00 0.00 0.00 0.01 0.03 0.08 0.17 0.31 0.50 0.70 0.96 1.18 1.25 1.23 1.12 1.02 0.92 0.74 0.64 0.63 0.63 0.55 0.50 0.53 0.56 0.57 0.54 0.47 0.42 0.40 0.38 0.36 0.37 0.38 0.35 0.32 0.32", "r²SCAN, half a hole": "0.00 0.00 0.00 0.00 0.00 0.00 0.00 0.02 0.05 0.10 0.18 0.27 0.35 0.47 0.58 0.71 0.93 1.05 1.04 1.15 1.22 1.06 0.91 0.92 0.82 0.69 0.65 0.66 0.73 0.78 0.74 0.65 0.57 0.51 0.46 0.45 0.48 0.44 0.38 0.36 0.39", "LAK, whole hole": "0.00 0.00 0.00 0.00 0.00 0.00 0.00 0.01 0.03 0.08 0.17 0.32 0.54 0.77 1.04 1.23 1.22 1.19 1.09 0.97 0.87 0.72 0.63 0.60 0.60 0.53 0.47 0.49 0.53 0.54 0.53 0.47 0.41 0.40 0.38 0.36 0.36 0.38 0.35 0.31 0.31"}, "peaks_in_eV_(and_Mb)": {"r²SCAN, whole hole": "536.2 (1.25), 542.5 (0.57)", "r²SCAN, half a hole": "537.9 (1.22), 542.5 (0.78)", "LAK, whole hole": "535.6 (1.25), 542.6 (0.55)"}, "edge_eV": {"r²SCAN, whole hole": 533.3, "r²SCAN, half a hole": 533.4, "LAK, whole hole": 533.3}, "mean_energy_eV": {"r²SCAN, whole hole": 539.23, "r²SCAN, half a hole": 539.9, "LAK, whole hole": 539.16}}, "change_from_the_perfect_film_eV": {"edge": {"r²SCAN, whole hole": 1.29, "r²SCAN, half a hole": 1.46, "LAK, whole hole": 1.32}, "mean energy": {"r²SCAN, whole hole": 0.76, "r²SCAN, half a hole": 1.15, "LAK, whole hole": 0.72}}, "run_times": ["r²SCAN ground state, with core levels and field gradients, in VASP, 2 runs (168 to 169 atoms): 496 to 841 s each on 16 vCPUs (AMD EPYC).", "r²SCAN single point with a core hole, and its absorption at that density, in VASP, 2 runs (168 to 169 atoms): 2,288 to 3,186 s each on 16 vCPUs (Intel Xeon).", "r²SCAN single point with half a core hole, and its absorption at that density, in VASP, 2 runs (168 to 169 atoms): 1,889 to 2,084 s each on 16 vCPUs (AMD EPYC, Intel Xeon).", "LAK single point with a core hole, and its absorption at that density, in VASP, 2 runs (168 to 169 atoms): 2,342 to 2,479 s each on 16 vCPUs (AMD EPYC, Intel Xeon).", "LAK ground state, with core levels and field gradients, in VASP, 2 runs (168 to 169 atoms): 709 to 804 s each on 16 vCPUs (AMD EPYC, Intel Xeon)."]}